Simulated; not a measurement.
{"material": "amorphous Hf₀.₈Al₀.₂O₁.₉ on monolayer MoTe₂", "family": "amorphous insulators on monolayer channels", "design": {"channel": "MoTe2", "host": "Hf", "guest": "Al", "share": 0.2, "nitrogen": 0}, "what": "one periodic stack of amorphous Hf₀.₈Al₀.₂O₁.₉ and monolayer MoTe₂, with two interfaces", "formula": "Al10Hf40Mo12H8O99Te24", "method": "A stack is periodic, with one perfect trigonal prismatic sheet of 12 formula units between the two faces of a film of the insulator. The film was melted and quenched alone by the learned potential PET-MAD, with every mass set to 25 u, and four hydrogens on each face, which extra anions balance (two H₂O in an oxide). Restraints kept it within 21 Å, the anions apart, and each hydrogen on an anion near its face. That potential, with D3's dispersion, laid the sheet on the film and set the stack's height. Then r²SCAN+rVV10 relaxed its atoms for up to about eight steps at Γ, and r²SCAN at one other k-point lined up the sheet and the film's middle by the potentials at their atoms. The insulator's edges are medians over 6 cells of the glass alone, which PET-MAD quenched and r²SCAN relaxed. They are from PBE0 with 1/ε∞ of exact exchange, in one snapshot of PET-MAD's zero-point and 300 K vibrations. The sheet is cut from the 2H crystal, as r²SCAN+rVV10 relaxes that. Its edges are the free sheet's in HSE06, each moved as spin–orbit coupling moves r²SCAN's. The code is our DFT code, but for the crystal, the spin–orbit shifts and the glass's ε∞, which are VASP's.", "check_against_measurements": {"summary": "This method failed its check, against 20 barriers for holes by photoemission on MoS₂ and WS₂ of one or more layers. A change of insulator was 1.31 eV off (root mean square), where 0.5 was allowed and predicting no change gives 1.28. The values were 1.0 eV off, and the worst, one each of TiO₂ and ZnO, 2.5 eV. Three changes of channel on silica were 0.95 eV off, against 0.57. Six conduction edges by internal photoemission were from 0.4 eV too low to 1.4 eV too high. These figures are from before hydrogen was tethered to the anions in the melt. The channel's gap, which the barrier for electrons subtracts, is unchecked, as are the density, the permittivity and the bonds.", "properties": {}}, "caveats": ["The barriers rest on the dipoles of the film's faces, which the potential and the assumed amount of hydrogen set, and the standard errors leave that out. The potential feels no long-range field, and nothing keeps a film unpolarised. So a stack's barriers are for the film's middle, between faces whose own can differ by 2 eV. An insulator that is grown on a sheet may meet it quite differently, and its screening of the sheet's gap isn't included.", "A stack has a gap if r²SCAN gives it over 0.3 eV at its one k-point. The others are averaged in, and the mean is unsound if they are the majority.", "By our own rule, a cell is partly crystallised if its cations' strongest Bragg peak is over half a perfect crystal's. Glassy ones have 0.15 to 0.4 of it, and some lie between.", "The hybrid's gaps of these glasses can miss those of real films by about 2 eV either way. Silica's is 9.9 eV against a measured 8.9 (Afanas'ev and Stesmans, 2000).", "The quick quench leaves defects in some films, such as molecules of water, or silicon with under four anions."], "this_stack": {"electron_barrier_ev": 1.797, "hole_barrier_ev": 3.22, "r2scan_gap_at_one_k_point_ev": 1.519}, "mean_of_all_stacks": {"electron_barrier_ev": 1.802, "hole_barrier_ev": 3.215, "percent_with_a_gap": 100.0}, "partly_crystallised": false, "strongest_bragg_peak_of_the_cations": 0.18, "closest_pair_across_without_hydrogen": {"atoms": "Te–O", "angstrom": 3.21}, "hydrogens_on_no_anion": 0, "oxygens_with_two_or_more_hydrogens": 0, "quench_ps": 14.7, "structure_from_learned_potential": {"lattice_angstrom": [[12.271, 0.0, 0.0], [-6.135, 10.627, 0.0], [0.0, 0.0, 24.087]], "sites_fractional": [["Mo", 0.1636, 0.6695, 0.055], ["Te", 0.8291, 0.3372, 0.9831], ["Te", 0.8308, 0.3362, 0.1317], ["Mo", 0.33, 0.0017, 0.0561], ["Te", 0.9964, 0.6678, 0.9807], ["Te", 0.9994, 0.6705, 0.131], ["Mo", 0.1636, 0.1686, 0.0561], ["Te", 0.8311, 0.836, 0.9805], ["Te", 0.8304, 0.834, 0.1288], ["Mo", 0.3315, 0.5024, 0.0547], ["Te", 0.9974, 0.17, 0.9819], ["Te", 0.9966, 0.1683, 0.1307], ["Mo", 0.4974, 0.8357, 0.0556], ["Te", 0.1624, 0.5009, 0.9808], ["Te", 0.1639, 0.5019, 0.1276], ["Mo", 0.4971, 0.3354, 0.0565], ["Te", 0.1642, 0.003, 0.9811], ["Te", 0.1636, 0.0015, 0.1302], ["Mo", 0.6633, 0.6682, 0.055], ["Te", 0.3306, 0.3342, 0.9813], ["Te", 0.3297, 0.3361, 0.1305], ["Mo", 0.8306, 0.0027, 0.0558], ["Te", 0.498, 0.6699, 0.98], ["Te", 0.4974, 0.6685, 0.1294], ["Mo", 0.6638, 0.1692, 0.0573], ["Te", 0.3309, 0.8361, 0.9808], ["Te", 0.3302, 0.8343, 0.1304], ["Mo", 0.8314, 0.5039, 0.0573], ["Te", 0.4976, 0.1685, 0.9821], ["Te", 0.496, 0.1681, 0.1312], ["Mo", 0.9984, 0.8355, 0.0552], ["Te", 0.6644, 0.5009, 0.9818], ["Te", 0.6633, 0.5031, 0.1308], ["Mo", 0.9952, 0.3345, 0.0558], ["Te", 0.6645, 0.0046, 0.9817], ["Te", 0.6638, 0.0011, 0.1306], ["O", 0.343, 0.109, 0.6878], ["Hf", 0.4861, 0.495, 0.4606], ["Hf", 0.7302, 0.0112, 0.5702], ["O", 0.0351, 0.4692, 0.2511], ["O", 0.8878, 0.2025, 0.4241], ["Hf", 0.9923, 0.6306, 0.3776], ["O", 0.8528, 0.516, 0.3131], ["O", 0.1288, 0.7662, 0.7079], ["O", 0.572, 0.0415, 0.5719], ["O", 0.8363, 0.9562, 0.7736], ["O", 0.6481, 0.6351, 0.3149], ["O", 0.3137, 0.1769, 0.7966], ["Hf", 0.8174, 0.9869, 0.6931], ["O", 0.2417, 0.4784, 0.342], ["Hf", 0.1281, 0.7855, 0.7931], ["O", 0.4443, 0.1947, 0.5692], ["O", 0.0072, 0.1405, 0.6907], ["O", 0.3395, 0.2986, 0.4809], ["Hf", 0.9526, 0.8955, 0.821], ["Hf", 0.9696, 0.3042, 0.7177], ["O", 0.4464, 0.7119, 0.8251], ["O", 0.4243, 0.8979, 0.4294], ["Hf", 0.2598, 0.3122, 0.3465], ["O", 0.0643, 0.3963, 0.484], ["O", 0.6492, 0.4857, 0.7254], ["Hf", 0.2112, 0.8755, 0.3131], ["O", 0.1235, 0.9479, 0.2744], ["Hf", 0.2737, 0.6033, 0.7716], ["Hf", 0.4763, 0.1785, 0.3703], ["O", 0.5501, 0.6761, 0.7304], ["O", 0.6229, 0.1332, 0.399], ["O", 0.3538, 0.564, 0.6636], ["O", 0.2783, 0.6906, 0.3748], ["O", 0.7481, 0.7375, 0.8086], ["O", 0.3966, 0.0042, 0.3342], ["O", 0.9556, 0.804, 0.5923], ["O", 0.3009, 0.9343, 0.7664], ["Al", 0.3029, 0.8683, 0.6983], ["O", 0.1428, 0.8298, 0.394], ["O", 0.7704, 0.1009, 0.649], ["Hf", 0.5419, 0.0488, 0.4804], ["Hf", 0.0378, 0.9552, 0.5423], ["O", 0.8253, 0.8187, 0.688], ["O", 0.9412, 0.7235, 0.7778], ["O", 0.8907, 0.1927, 0.5569], ["Hf", 0.8574, 0.1002, 0.8305], ["Hf", 0.0647, 0.7271, 0.6292], ["Hf", 0.6345, 0.1012, 0.7075], ["O", 0.7074, 0.0504, 0.4893], ["Al", 0.6096, 0.2423, 0.5817], ["O", 0.6688, 0.8636, 0.6349], ["Hf", 0.3197, 0.206, 0.6305], ["O", 0.3688, 0.9333, 0.5241], ["Hf", 0.7668, 0.7693, 0.606], ["O", 0.2608, 0.8637, 0.6265], ["Hf", 0.8522, 0.2709, 0.4952], ["Hf", 0.4432, 0.8554, 0.3501], ["O", 0.1454, 0.0686, 0.6017], ["O", 0.8564, 0.3755, 0.7103], ["O", 0.6696, 0.582, 0.4318], ["O", 0.3057, 0.5907, 0.234], ["O", 0.5387, 0.6806, 0.4753], ["O", 0.4721, 0.9482, 0.6696], ["O", 0.723, 0.837, 0.4044], ["Hf", 0.0243, 0.0211, 0.3051], ["O", 0.074, 0.0039, 0.764], ["O", 0.1147, 0.7293, 0.5437], ["Al", 0.4799, 0.5681, 0.3242], ["O", 0.8726, 0.6135, 0.669], ["O", 0.8568, 0.2395, 0.8717], ["Al", 0.1813, 0.4972, 0.6433], ["O", 0.0447, 0.2481, 0.7861], ["O", 0.4999, 0.7209, 0.3292], ["Hf", 0.7871, 0.6704, 0.735], ["O", 0.9579, 0.0313, 0.8672], ["O", 0.4391, 0.4623, 0.3799], ["O", 0.8984, 0.4553, 0.5242], ["O", 0.3917, 0.4406, 0.2756], ["O", 0.6757, 0.2445, 0.5143], ["O", 0.0339, 0.4821, 0.3587], ["Hf", 0.4968, 0.7723, 0.6742], ["O", 0.6237, 0.916, 0.7308], ["O", 0.6373, 0.2315, 0.6528], ["O", 0.8472, 0.8878, 0.2691], ["Al", 0.4437, 0.2498, 0.5016], ["O", 0.4481, 0.506, 0.5477], ["O", 0.2725, 0.6712, 0.4914], ["O", 0.0914, 0.5765, 0.6218], ["Hf", 0.7185, 0.5301, 0.3565], ["O", 0.4355, 0.7764, 0.5914], ["O", 0.3315, 0.1998, 0.3535], ["O", 0.1446, 0.2624, 0.415], ["Hf", 0.2289, 0.8167, 0.4731], ["Hf", 0.1823, 0.5262, 0.417], ["O", 0.7112, 0.6268, 0.5439], ["O", 0.6872, 0.9536, 0.8513], ["Hf", 0.1522, 0.1846, 0.7537], ["O", 0.9235, 0.9272, 0.4692], ["O", 0.5755, 0.4053, 0.5013], ["O", 0.9038, 0.7338, 0.3718], ["O", 0.5422, 0.1428, 0.7611], ["Hf", 0.7413, 0.7584, 0.472], ["O", 0.082, 0.6199, 0.4475], ["O", 0.1332, 0.9224, 0.4846], ["Hf", 0.0343, 0.1796, 0.6051], ["O", 0.3104, 0.4963, 0.4617], ["Al", 0.413, 0.9174, 0.5937], ["O", 0.6876, 0.4202, 0.592], ["O", 0.8957, 0.7131, 0.478], ["O", 0.4717, 0.3836, 0.6343], ["O", 0.2185, 0.2933, 0.5867], ["Al", 0.9168, 0.417, 0.3043], ["Hf", 0.4003, 0.6414, 0.5334], ["O", 0.0933, 0.6903, 0.3033], ["O", 0.347, 0.4727, 0.7762], ["O", 0.1772, 0.6591, 0.8159], ["O", 0.8793, 0.044, 0.3493], ["O", 0.0471, 0.3381, 0.6396], ["O", 0.5968, 0.3518, 0.3467], ["O", 0.0568, 0.1448, 0.5121], ["O", 0.6134, 0.6124, 0.6378], ["O", 0.4481, 0.1484, 0.4529], ["O", 0.1265, 0.2, 0.293], ["Hf", 0.4556, 0.4904, 0.6954], ["Hf", 0.7632, 0.1275, 0.3588], ["Hf", 0.2074, 0.6062, 0.2953], ["Hf", 0.6396, 0.8182, 0.7974], ["O", 0.091, 0.8718, 0.8534], ["O", 0.6324, 0.9566, 0.3251], ["O", 0.7228, 0.847, 0.5387], ["O", 0.8205, 0.4935, 0.4188], ["O", 0.3246, 0.803, 0.2829], ["O", 0.806, 0.1475, 0.7517], ["Hf", 0.9834, 0.1, 0.4278], ["O", 0.1383, 0.4791, 0.7217], ["Hf", 0.0924, 0.5559, 0.5347], ["Al", 0.5778, 0.4931, 0.582], ["O", 0.8181, 0.2576, 0.3046], ["O", 0.8954, 0.9915, 0.6021], ["Hf", 0.7434, 0.4267, 0.6747], ["Hf", 0.205, 0.335, 0.5074], ["O", 0.2224, 0.5053, 0.5673], ["Al", 0.0075, 0.8544, 0.4261], ["Hf", 0.698, 0.8295, 0.328], ["O", 0.0566, 0.0016, 0.3841], ["Hf", 0.783, 0.5262, 0.4962], ["O", 0.3395, 0.7445, 0.7191], ["Al", 0.3845, 0.1005, 0.7562], ["O", 0.284, 0.2967, 0.6981], ["H", 0.0406, 0.4084, 0.2278], ["H", 0.4374, 0.4103, 0.2543], ["H", 0.8451, 0.8295, 0.2415], ["H", 0.3215, 0.5209, 0.2356], ["H", 0.4304, 0.7518, 0.8561], ["H", 0.4021, 0.4959, 0.8079], ["H", 0.2835, 0.1335, 0.8316], ["H", 0.8116, 0.2826, 0.8635]]}, "structure_after_r2scan": {"lattice_angstrom": [[12.271, 0.0, 0.0], [-6.135, 10.627, 0.0], [0.0, 0.0, 24.087]], "sites_fractional": [["Mo", 0.1484, 0.7085, 0.0476], ["Te", 0.8152, 0.3763, 0.975], ["Te", 0.8173, 0.3759, 0.1239], ["Mo", 0.3167, 0.0425, 0.0488], ["Te", 0.9811, 0.7063, 0.9731], ["Te", 0.9847, 0.7099, 0.1238], ["Mo", 0.1491, 0.2071, 0.0486], ["Te", 0.8157, 0.873, 0.9741], ["Te", 0.8172, 0.8743, 0.1215], ["Mo", 0.317, 0.5431, 0.0483], ["Te", 0.9843, 0.2092, 0.9742], ["Te", 0.9827, 0.2081, 0.1232], ["Mo", 0.484, 0.8758, 0.049], ["Te", 0.1494, 0.5413, 0.973], ["Te", 0.1493, 0.5428, 0.1213], ["Mo", 0.4841, 0.3745, 0.049], ["Te", 0.1518, 0.0429, 0.9733], ["Te", 0.1494, 0.0414, 0.1234], ["Mo", 0.6484, 0.7062, 0.0485], ["Te", 0.3171, 0.375, 0.9742], ["Te", 0.316, 0.375, 0.1225], ["Mo", 0.8161, 0.0424, 0.0481], ["Te", 0.4838, 0.7095, 0.9742], ["Te", 0.4837, 0.7088, 0.1235], ["Mo", 0.649, 0.2085, 0.0497], ["Te", 0.317, 0.8757, 0.9737], ["Te", 0.3155, 0.8744, 0.1231], ["Mo", 0.8166, 0.5433, 0.0497], ["Te", 0.4836, 0.2082, 0.9741], ["Te", 0.4823, 0.2078, 0.1243], ["Mo", 0.9854, 0.8748, 0.0478], ["Te", 0.65, 0.5406, 0.974], ["Te", 0.6488, 0.5415, 0.1242], ["Mo", 0.9826, 0.3747, 0.0482], ["Te", 0.6488, 0.0435, 0.9743], ["Te", 0.6503, 0.0416, 0.124], ["O", 0.3481, 0.1022, 0.6887], ["Hf", 0.4913, 0.4853, 0.4625], ["Hf", 0.739, 0.0025, 0.5703], ["O", 0.0386, 0.4572, 0.2539], ["O", 0.8963, 0.1966, 0.4243], ["Hf", 0.9957, 0.6201, 0.3796], ["O", 0.8568, 0.5056, 0.3158], ["O", 0.1324, 0.7594, 0.71], ["O", 0.572, 0.9989, 0.5689], ["O", 0.8399, 0.9509, 0.7759], ["O", 0.6485, 0.6222, 0.3172], ["O", 0.3201, 0.1716, 0.7974], ["Hf", 0.8223, 0.9808, 0.6951], ["O", 0.249, 0.4701, 0.3446], ["Hf", 0.1332, 0.7826, 0.7949], ["O", 0.4497, 0.1919, 0.571], ["O", 0.0122, 0.1339, 0.693], ["O", 0.3435, 0.2885, 0.4824], ["Hf", 0.959, 0.8938, 0.8235], ["Hf", 0.9726, 0.2993, 0.7199], ["O", 0.4486, 0.7072, 0.8263], ["O", 0.4309, 0.8864, 0.4326], ["Hf", 0.2647, 0.3, 0.3481], ["O", 0.0683, 0.3865, 0.4862], ["O", 0.6515, 0.4785, 0.7292], ["Hf", 0.2152, 0.863, 0.3153], ["O", 0.1292, 0.937, 0.2767], ["Hf", 0.2772, 0.598, 0.7741], ["Hf", 0.4817, 0.166, 0.3732], ["O", 0.5525, 0.6661, 0.7342], ["O", 0.6306, 0.1254, 0.4027], ["O", 0.3545, 0.5509, 0.6674], ["O", 0.2816, 0.6805, 0.3774], ["O", 0.7528, 0.7339, 0.8119], ["O", 0.4003, 0.9913, 0.3375], ["O", 0.9591, 0.7964, 0.5943], ["O", 0.3075, 0.9284, 0.7673], ["Al", 0.307, 0.8588, 0.6999], ["O", 0.147, 0.8195, 0.3964], ["O", 0.7743, 0.0925, 0.649], ["Hf", 0.5463, 0.0352, 0.4834], ["Hf", 0.0412, 0.948, 0.5435], ["O", 0.8253, 0.8097, 0.6912], ["O", 0.9461, 0.721, 0.7798], ["O", 0.8993, 0.1873, 0.5586], ["Hf", 0.861, 0.0977, 0.8309], ["Hf", 0.0686, 0.719, 0.6312], ["Hf", 0.6376, 0.0926, 0.7063], ["O", 0.7222, 0.0494, 0.4892], ["Al", 0.6164, 0.2543, 0.583], ["O", 0.673, 0.8559, 0.6359], ["Hf", 0.3234, 0.1985, 0.6323], ["O", 0.3678, 0.9251, 0.5269], ["Hf", 0.772, 0.7619, 0.6085], ["O", 0.2634, 0.8497, 0.6283], ["Hf", 0.8558, 0.2594, 0.4963], ["Hf", 0.4463, 0.843, 0.3521], ["O", 0.1527, 0.0596, 0.6021], ["O", 0.8579, 0.3695, 0.7139], ["O", 0.6741, 0.5737, 0.4333], ["O", 0.3049, 0.5772, 0.2335], ["O", 0.5433, 0.6706, 0.4792], ["O", 0.4761, 0.9401, 0.6696], ["O", 0.7222, 0.8241, 0.4048], ["Hf", 0.0276, 0.0077, 0.306], ["O", 0.0777, 0.9976, 0.7642], ["O", 0.1157, 0.7185, 0.5455], ["Al", 0.4798, 0.5551, 0.3257], ["O", 0.873, 0.6056, 0.6718], ["O", 0.8455, 0.237, 0.864], ["Al", 0.1837, 0.4892, 0.6461], ["O", 0.0465, 0.2437, 0.7876], ["O", 0.501, 0.7084, 0.33], ["Hf", 0.7891, 0.6642, 0.7393], ["O", 0.971, 0.0371, 0.8662], ["O", 0.4424, 0.4519, 0.3824], ["O", 0.8992, 0.4443, 0.5257], ["O", 0.3941, 0.4258, 0.2781], ["O", 0.6771, 0.2278, 0.5209], ["O", 0.0384, 0.4713, 0.3604], ["Hf", 0.5031, 0.7606, 0.6757], ["O", 0.627, 0.9074, 0.732], ["O", 0.6448, 0.2264, 0.6512], ["O", 0.8499, 0.8739, 0.2706], ["Al", 0.4466, 0.2383, 0.502], ["O", 0.4492, 0.4913, 0.5498], ["O", 0.2744, 0.6602, 0.4939], ["O", 0.0926, 0.567, 0.6242], ["Hf", 0.7211, 0.5191, 0.358], ["O", 0.429, 0.7543, 0.5954], ["O", 0.3379, 0.1899, 0.3579], ["O", 0.1501, 0.2536, 0.4167], ["Hf", 0.2318, 0.8069, 0.4754], ["Hf", 0.1864, 0.5163, 0.419], ["O", 0.7113, 0.6181, 0.5458], ["O", 0.6931, 0.9497, 0.8532], ["Hf", 0.1544, 0.1783, 0.7569], ["O", 0.927, 0.9183, 0.4689], ["O", 0.5818, 0.3914, 0.499], ["O", 0.9091, 0.7253, 0.3736], ["O", 0.549, 0.1389, 0.76], ["Hf", 0.7457, 0.7499, 0.4726], ["O", 0.0846, 0.609, 0.4497], ["O", 0.1353, 0.9126, 0.4864], ["Hf", 0.0373, 0.1724, 0.6076], ["O", 0.3143, 0.4865, 0.4646], ["Al", 0.4133, 0.8985, 0.5946], ["O", 0.692, 0.4226, 0.5947], ["O", 0.8986, 0.7047, 0.4797], ["O", 0.4768, 0.3771, 0.6384], ["O", 0.2203, 0.2839, 0.5887], ["Al", 0.9202, 0.4058, 0.3062], ["Hf", 0.3997, 0.6266, 0.5355], ["O", 0.098, 0.679, 0.3059], ["O", 0.3449, 0.4607, 0.7797], ["O", 0.1818, 0.6555, 0.817], ["O", 0.8835, 0.0326, 0.3512], ["O", 0.0494, 0.3304, 0.6424], ["O", 0.601, 0.3407, 0.3501], ["O", 0.0599, 0.1336, 0.5134], ["O", 0.6122, 0.6091, 0.6403], ["O", 0.4518, 0.1338, 0.4555], ["O", 0.1311, 0.1866, 0.2953], ["Hf", 0.4558, 0.4795, 0.7002], ["Hf", 0.7679, 0.1167, 0.3608], ["Hf", 0.2112, 0.5928, 0.2964], ["Hf", 0.6433, 0.8135, 0.8001], ["O", 0.0992, 0.8727, 0.8545], ["O", 0.6353, 0.9453, 0.3279], ["O", 0.7355, 0.8415, 0.5401], ["O", 0.8241, 0.4847, 0.4211], ["O", 0.3286, 0.79, 0.285], ["O", 0.8088, 0.1368, 0.7504], ["Hf", 0.9885, 0.0913, 0.428], ["O", 0.1408, 0.4741, 0.7237], ["Hf", 0.0934, 0.5449, 0.5368], ["Al", 0.5795, 0.4907, 0.5866], ["O", 0.8198, 0.2464, 0.3069], ["O", 0.9019, 0.9836, 0.6057], ["Hf", 0.7455, 0.4205, 0.6787], ["Hf", 0.2079, 0.3227, 0.5086], ["O", 0.2237, 0.4948, 0.5703], ["Al", 0.0126, 0.8464, 0.4273], ["Hf", 0.6987, 0.8167, 0.3282], ["O", 0.0628, 0.9928, 0.3851], ["Hf", 0.7861, 0.5186, 0.4978], ["O", 0.3453, 0.7367, 0.7203], ["Al", 0.3899, 0.0945, 0.7572], ["O", 0.2851, 0.2866, 0.7003], ["H", 0.0395, 0.4078, 0.223], ["H", 0.4386, 0.3976, 0.2547], ["H", 0.846, 0.8193, 0.2408], ["H", 0.3085, 0.5023, 0.2251], ["H", 0.4316, 0.7437, 0.8584], ["H", 0.3932, 0.4749, 0.8133], ["H", 0.2987, 0.1374, 0.8347], ["H", 0.7869, 0.2658, 0.8575]]}, "definitions": "The barrier for holes is the channel's valence edge less the insulator's, and that for electrons is the insulator's conduction edge less the channel's. By our own rule, the glass's valence edge passes over one filled level for every 20 anions, which in oxides usually puts it 0.2 to 0.7 eV under the highest, and with nitrogen can put it further. Its conduction edge passes over up to as many empty levels that are spread over fewer than ten atoms.", "run_times": ["r²SCAN and HSE06 on the channel in our DFT code, 2 runs (3 to 12 atoms): 17 to 235 s each on 16 vCPUs (AMD EPYC, Intel Xeon).", "melt, quench and vibrations of the glass with PET-MAD, 6 runs (116 atoms): 1,861 to 2,797 s each on 4 vCPUs (AMD EPYC).", "r²SCAN relaxation of the glass in our DFT code, 6 runs (116 atoms): 190 to 754 s each on 16 vCPUs (AMD EPYC, Intel Xeon).", "levels of the glass in our DFT code, once with HSE06 and twice with dielectric-dependent PBE0, 6 runs (116 atoms): 586 to 992 s each on 16 vCPUs (AMD EPYC, Intel Xeon).", "melt and quench of the film with PET-MAD, 16 runs (157 atoms): 2,080 to 4,168 s each on 4 vCPUs (AMD EPYC).", "relaxation of the sheet on the film with PET-MAD and D3, 16 runs (193 atoms): 593 to 836 s each on 4 vCPUs (AMD EPYC).", "r²SCAN+rVV10 relaxation of the stack in our DFT code, 16 runs (193 atoms): 154 to 281 s each on 16 vCPUs (AMD EPYC, Intel Xeon)."]}